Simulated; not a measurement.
{"formula": "CuGaF6", "space_group": "R-3", "property": "electronic permittivity and Born charges", "method": {"name": "HSE06 perturbation theory, with the ions held, on the structure from r²SCAN, in its magnetic order", "program": "dft", "known_error": "In our tests of HSE06 on 15 magnetic insulators, beside four in which it gave no value or didn't finish, the electronic permittivity was typically 6% from the measured one, and no crystal's mean error was much over 10%, except in two compounds of Eu, whose values were 20 and 51% too high."}, "notes": ["The indices and the reflectance, at normal incidence, hold well below the gap and above the vibrations, and the polarisability is by Clausius and Mossotti's relation. A single permittivity is a mean over directions, and the single index and the reflectance follow from the mean electronic permittivity. The principal indices are listed lowest first, and the birefringence is their spread.", "Tensors have x along a and y in the plane of a and b, and a Born tensor is that of the atom at its site's listed position, with a row for each direction of the field.", "The structure's stability wasn't tested in HSE06.", "The remaining notes are on the crystal's structure and ground state.", "r²SCAN can choose the wrong magnetic order, or give one to a crystal that really has none."], "caution": "The crystal's structure or ground state is in some doubt; see the notes after the results.", "structure": {"cell": {"a": 4.853, "c": 13.079}, "sites": [["Cu", "3a", 0, 0, 0], ["Ga", "3b", 0, 0, 0.5], ["F", "18f", 0.0009, 0.3669, 0.7501]], "relaxed_in": "r²SCAN", "starting_structure": "a calculated one, made by putting other elements into a structure from the Materials Project or the Crystallography Open Database and relaxing it with the learned potential PET-OMat"}, "values": {"electronic_permittivity": 2.93, "refractive_index": 1.71, "principal_refractive_indices": [1.698, 1.698, 1.739], "birefringence": 0.04, "reflectance_below_the_gap": 0.069, "electronic_polarisability_Å3_per_formula_unit": 8.31, "electronic_permittivity_tensor": [[2.88, 0, 0], [0, 2.88, 0], [0, 0, 3.02]], "born_charges_e": [{"site": "Cu", "mean": 2.87, "tensor": [[2.83, 0.24, 0], [-0.24, 2.83, 0], [0, 0, 2.97]]}, {"site": "Ga", "mean": 3.83, "tensor": [[3.67, -0.87, 0], [0.87, 3.67, 0], [0, 0, 4.14]]}, {"site": "F", "mean": -1.12, "tensor": [[-1.27, -0.28, 0.6], [-0.49, -0.89, 0.42], [0.65, 0.34, -1.18]]}]}, "ground_state": {"method": "r²SCAN", "program": "dft", "energy_above_hull_meV_per_atom": 21, "magnetic_order": "antiferromagnetic"}, "notes_on_the_results": {"notes": ["The remaining notes are on the crystal's structure and ground state.", "Without a U, the gap in r²SCAN of a compound with moments on an open d shell can be several times too narrow."]}, "run_times": {"this_property": ["HSE06 single point (16 atoms, 32 k-points, spin-polarised): 18 s on 16 vCPUs (AMD EPYC).", "HSE06 DFPT permittivity and Born charges with their ground state (16 atoms, 32 k-points, further k-points of its own for the field's response, spin-polarised): 91 s on 32 vCPUs (Intel Xeon).", "Together these used 53 vCPU-minutes."]}}